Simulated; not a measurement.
{"formula": "C9H14N2O7", "space_group": "P2_1", "property": "electric field gradients and quadrupole couplings", "method": {"name": "r²SCAN+rVV10", "program": "dft", "known_error": "In our tests on 74 crystals, 83 quadrupole couplings of various elements lay typically 10% from the measured ones, and within 25% four times in five, though small ones can be far off."}, "notes": ["The gradients are for atoms at rest. Vzz is the tensor's principal value of largest size. A coupling is the size of eQVzz/h, for the isotope's tabulated quadrupole moment Q (Stone, IAEA, INDC(NDS)-0833, 2021). A site's number counts its element's sites in the structure's order.", "Our tests had no ²H, and no ¹⁴N in a molecule. Where water or a CH₃, NH₃ or NH₄ group turns, a measured coupling is an average, and can be far smaller.", "The remaining notes are on the crystal's structure and ground state.", "In a crystal of molecules, the gap in r²SCAN+rVV10 was typically 35 to 45% narrower than by G₀W₀ in our tests."], "caution": "Some of these results are doubtful; see the notes after them.", "values": {"sites": {"C1": {"Vzz_1e21_V_per_m2": -3.7, "asymmetry": 0.99}, "C2": {"Vzz_1e21_V_per_m2": 3.3, "asymmetry": 0.5}, "C3": {"Vzz_1e21_V_per_m2": -0.75, "asymmetry": 0.95}, "C4": {"Vzz_1e21_V_per_m2": 3.94, "asymmetry": 0.3}, "C5": {"Vzz_1e21_V_per_m2": 3.71, "asymmetry": 0.23}, "C6": {"Vzz_1e21_V_per_m2": 2.38, "asymmetry": 0.67}, "C7": {"Vzz_1e21_V_per_m2": -3.45, "asymmetry": 0.65}, "C8": {"Vzz_1e21_V_per_m2": 4.93, "asymmetry": 0.2}, "C9": {"Vzz_1e21_V_per_m2": 3.38, "asymmetry": 0.42}, "H1": {"Vzz_1e21_V_per_m2": 2.21, "asymmetry": 0.23, "isotope": "2H", "quadrupole_coupling_size_MHz": 0.153, "highest_NQR_line_MHz": 0.123}, "H2": {"Vzz_1e21_V_per_m2": 2.65, "asymmetry": 0.09, "isotope": "2H", "quadrupole_coupling_size_MHz": 0.183, "highest_NQR_line_MHz": 0.141}, "H3": {"Vzz_1e21_V_per_m2": 2.61, "asymmetry": 0.05, "isotope": "2H", "quadrupole_coupling_size_MHz": 0.18, "highest_NQR_line_MHz": 0.137}, "H4": {"Vzz_1e21_V_per_m2": 2.53, "asymmetry": 0.03, "isotope": "2H", "quadrupole_coupling_size_MHz": 0.175, "highest_NQR_line_MHz": 0.132}, "H5": {"Vzz_1e21_V_per_m2": 3.18, "asymmetry": 0.13, "isotope": "2H", "quadrupole_coupling_size_MHz": 0.22, "highest_NQR_line_MHz": 0.172}, "H6": {"Vzz_1e21_V_per_m2": 2.72, "asymmetry": 0.04, "isotope": "2H", "quadrupole_coupling_size_MHz": 0.188, "highest_NQR_line_MHz": 0.143}, "H7": {"Vzz_1e21_V_per_m2": 3.72, "asymmetry": 0.13, "isotope": "2H", "quadrupole_coupling_size_MHz": 0.257, "highest_NQR_line_MHz": 0.201}, "H8": {"Vzz_1e21_V_per_m2": 3.55, "asymmetry": 0.15, "isotope": "2H", "quadrupole_coupling_size_MHz": 0.245, "highest_NQR_line_MHz": 0.193}, "H9": {"Vzz_1e21_V_per_m2": 2.7, "asymmetry": 0.06, "isotope": "2H", "quadrupole_coupling_size_MHz": 0.187, "highest_NQR_line_MHz": 0.143}, "H10": {"Vzz_1e21_V_per_m2": 3.51, "asymmetry": 0.15, "isotope": "2H", "quadrupole_coupling_size_MHz": 0.242, "highest_NQR_line_MHz": 0.191}, "H11": {"Vzz_1e21_V_per_m2": 2.18, "asymmetry": 0.22, "isotope": "2H", "quadrupole_coupling_size_MHz": 0.151, "highest_NQR_line_MHz": 0.121}, "H12": {"Vzz_1e21_V_per_m2": 3.02, "asymmetry": 0.17, "isotope": "2H", "quadrupole_coupling_size_MHz": 0.209, "highest_NQR_line_MHz": 0.165}, "H13": {"Vzz_1e21_V_per_m2": 2.65, "asymmetry": 0.06, "isotope": "2H", "quadrupole_coupling_size_MHz": 0.183, "highest_NQR_line_MHz": 0.14}, "H14": {"Vzz_1e21_V_per_m2": 2.55, "asymmetry": 0.05, "isotope": "2H", "quadrupole_coupling_size_MHz": 0.176, "highest_NQR_line_MHz": 0.134}, "O1": {"Vzz_1e21_V_per_m2": -19.0, "asymmetry": 0.88, "isotope": "17O", "quadrupole_coupling_size_MHz": 11.7, "highest_NQR_line_MHz": 3.16}, "O2": {"Vzz_1e21_V_per_m2": -14.2, "asymmetry": 0.74, "isotope": "17O", "quadrupole_coupling_size_MHz": 8.81, "highest_NQR_line_MHz": 2.43}, "O3": {"Vzz_1e21_V_per_m2": 15.4, "asymmetry": 1.0, "isotope": "17O", "quadrupole_coupling_size_MHz": 9.54, "highest_NQR_line_MHz": 2.52}, "O4": {"Vzz_1e21_V_per_m2": -13.4, "asymmetry": 0.76, "isotope": "17O", "quadrupole_coupling_size_MHz": 8.3, "highest_NQR_line_MHz": 2.29}, "O5": {"Vzz_1e21_V_per_m2": -12.2, "asymmetry": 0.84, "isotope": "17O", "quadrupole_coupling_size_MHz": 7.56, "highest_NQR_line_MHz": 2.05}, "O6": {"Vzz_1e21_V_per_m2": 15.3, "asymmetry": 0.88, "isotope": "17O", "quadrupole_coupling_size_MHz": 9.45, "highest_NQR_line_MHz": 2.55}, "O7": {"Vzz_1e21_V_per_m2": 15.2, "asymmetry": 0.65, "isotope": "17O", "quadrupole_coupling_size_MHz": 9.39, "highest_NQR_line_MHz": 2.64}, "N1": {"Vzz_1e21_V_per_m2": -3.91, "asymmetry": 0.99, "isotope": "14N", "quadrupole_coupling_size_MHz": 1.93, "highest_NQR_line_MHz": 1.93}, "N2": {"Vzz_1e21_V_per_m2": -7.22, "asymmetry": 0.46, "Vzz_axis": "at 55° to its shortest bond (to C)", "isotope": "14N", "quadrupole_coupling_size_MHz": 3.57, "highest_NQR_line_MHz": 3.09}}}, "structure": {"cell": {"a": 5.964, "b": 7.098, "c": 12.64, "beta": 91.79}, "sites": [["C", "2a", 0.013, 0, 0.0086], ["C", "2a", 0.1422, 0.4905, 0.1883], ["C", "2a", 0.1455, 0.497, 0.071], ["C", "2a", 0.1938, 0.9023, 0.3575], ["C", "2a", 0.2047, 0.6972, 0.3258], ["C", "2a", 0.2769, 0.5355, 0.8653], ["C", "2a", 0.3694, 0.5136, 0.04], ["C", "2a", 0.394, 0.4718, 0.2184], ["C", "2a", 0.4406, 0.6227, 0.3019], ["H", "2a", 0.0641, 0.0154, 0.1712], ["H", "2a", 0.0243, 0.9347, 0.3817], ["H", "2a", 0.0435, 0.377, 0.2223], ["H", "2a", 0.1382, 0.6127, 0.3908], ["H", "2a", 0.1288, 0.2901, 0.4573], ["H", "2a", 0.1922, 0.9898, -0.0009], ["H", "2a", 0.1744, 0.6789, 0.6617], ["H", "2a", 0.2365, 0.8711, 0.6123], ["H", "2a", 0.3078, 0.9244, 0.4259], ["H", "2a", 0.3628, 0.3955, 0.4632], ["H", "2a", 0.3791, 0.151, 0.5634], ["H", "2a", 0.4063, 0.0248, 0.2588], ["H", "2a", 0.4431, 0.3319, 0.2456], ["H", "2a", 0.4553, 0.2334, 0.7317], ["O", "2a", 0.0744, 0.6686, 0.2306], ["O", "2a", 0.125, 0.7704, 0.6085], ["O", "2a", 0.2449, 0.0278, 0.2741], ["O", "2a", 0.2643, 0.3122, 0.5022], ["O", "2a", 0.3216, 0.5512, 0.7697], ["O", "2a", 0.45, 0.0454, 0.6068], ["O", "2a", 0.4831, 0.0077, 0.8784], ["N", "2a", 0.0546, 0.5198, 0.8914], ["N", "2a", 0.4393, 0.5328, 0.9432]], "relaxed_in": "r²SCAN+rVV10", "starting_structure": "a measured one from the Crystallography Open Database"}, "ground_state": {"method": "r²SCAN+rVV10", "program": "dft", "energy_above_hull_meV_per_atom": 199, "magnetic_order": "none"}, "notes_on_the_results": {"notes": ["By Löwdin's projections, N1's p orbital along the axis of Vzz holds 1.48 electrons, and the two across it 1.26 each on average; N2's p orbital along the axis of Vzz holds 1.59 electrons, and the two across it 1.20 each on average. These counts move charge from anions to cations, so they compare only between sites with like neighbours, and to about 0.03 electron. In our tests such counts followed large changes of a gradient, but not always those of about 10%.", "Where the asymmetry is near 1, Vzz's sign and axis say little."]}, "run_times": {"this_property": ["r²SCAN+rVV10 single point with electric field gradients (64 atoms, 80 k-points): 16 s on 16 vCPUs (AMD EPYC).", "r²SCAN+rVV10 single point (64 atoms, 80 k-points): 28 s on 16 vCPUs (AMD EPYC).", "Together these used 12 vCPU-minutes."]}}